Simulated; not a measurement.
{"film": "Cu", "face": "Cu(111)", "precursor": "[Cu(iPr-amd)]2", "co_reactants": ["H2O2"], "abbreviations": {"HiPr-amd": "N,N'-diisopropylacetamidine, C8H18N2", "iPr-amd": "N,N'-diisopropylacetamidinate, C8H17N2"}, "about": "A calculated cycle of thermal atomic layer deposition (ALD), in growth on one face of the film itself, so it says nothing of nucleation on another material. Its values are calculated, and use a measurement only where they say so. The precursor and the process may never have been tried, and volatility wasn't calculated. * marks an adsorbed species, (g) a gas and (s) a solid. Formulas show which atoms are joined, and no multiple bonds.", "caveat": "In rev-vdW-DF2's tests of this slab with Cl, CO and an adatom, a finer k-mesh than the energies' moved an energy of adsorption by up to 0.02 eV (1.4%), a wider cell (where the site was the same) by 0.03 eV (2.2%), and more held layers by 0.04 eV (3.0%), where the percentages are of those energies' mean size.", "series": ["Thermal ALD on Cu(111) with H2O2, in which the metal's precursor changes", "Thermal ALD on Cu(111) from [Cu(iPr-amd)]2, in which the co-reactant changes", "Thermal ALD from [Cu(iPr-amd)]2 and H2O2, in which the film or its face changes"], "conditions": "[Cu(iPr-amd)]2 at 10 Pa for 2 s, then H2O2 at 100 Pa for 10 s, each followed by 5 s in vacuum. Single Cu(iPr-amd) units are in equilibrium with larger molecules, which are taken to land as such units with no barrier.", "method": {"slab": "The slab was cut from the crystal at rev-vdW-DF2's lattice (a = 3.608 Å), and is 6.2 Å thick, with its lowest 50% of atoms held.", "dft": "Plane-wave PAW DFT in our DFT code. Each adsorbed fragment and each step was calculated alone on a slab about 11 to 14 Å wide. Learned potentials proposed poses and paths, and rev-vdW-DF2 gave the structures and the adsorbates' harmonic vibrations. r²SCAN+rVV10, optB88-vdW and RPBE are single points on those. optB88-vdW is close kin to rev-vdW-DF2, so their agreement shows little. RPBE has no dispersion, and can leave a molecule unbound on those structures, which acts as a false barrier to its landing, so its kinetics means little for bulky precursors.", "network": "The steps were listed by rule: the loss of each ligand, the scissions of small fragments, chosen transfers of H and of ligands, and the ways to volatile products. A step outside that list may be faster. A metal complex or silane that any of our cycles doses is taken only in the pose in which it lands, even where a step makes it on the face. Some have a form that is lower by 0.2 to about 2 eV, so such a step can be far too slow. A larger ligand breaks down only by the one or two routes that a rough search with the learned potential PET-MAD found easiest, and takes H in one order. That choice matters: for one Ru precursor, adding other cycles' carbon fragments cut the growth 7 to 600 times, and the precursor's own deposition thousands of times.", "rates": "Harmonic transition-state theory, on the adsorbates' own modes less a saddle's lowest, with those under 50 cm⁻¹ raised to that, and ideal gases with their full entropy. There's no tunnelling, and equivalent paths count once. Diffusion and a molecule's landing in its adsorbed state are assumed to have no barrier. An atom joins or leaves a solid, with no barrier, as a bare adatom. On a flat face a lone one usually lies well above the solid, so the last ligand may leave more easily at a real step or island. A metal atom can also do so with one of the face's O, as at a kink, and in a further run with one halogen. Either can give etching, which may or may not be real. Where DFT's layers of a compound film's own elements, or of Al or Zn, gather into islands, atoms also pass straight between those and the solids, which can speed etching as well as growth, though a step's values are a lone adatom's. Other atoms first have to leave theirs.", "simulation": "Our own mean-field rate equations, with 15 sites a nm² and nothing fitted to measurements, ran from the clean face for up to 100 cycles. Residues can go on building up for thousands, so even a growth that isn't marked as still changing may later fall, or stop. By-products never return, one with a metal, Si or B but no C or H leaves no faster than its vapour pressure in that functional allows (where it isn't also a reactant, and the calculated solids and 100 Pa of O2 can make it up; RPBE's is often many powers of ten above the others', and can give false etching), and the face keeps its structure. In a cycle, residues stay on top and block the face, and a solid that their chemical potentials favour is only noted. The precursor was also run by itself, on the steps that all its cycles on this face share, and once more with its metal's carbides, nitrides, oxides and phosphides free to grow and one atomic layer of the film within reach. Any carbon of its own can also become graphite, with no barrier, in a third such run, and in no other. In those three its own O, and its N except on a nitride, are crowded as its other fragments are. No other solid has a surface of its own, so the model can miss the growth of an oxide that ends a real window. The cycles ended sooner only where they repeated exactly, or were very slow to integrate. Any others are marked as still changing if their deposit varied by over 5% plus 0.005 atoms a nm² in the last 30, unless they swing. A swing's mean can depend on the time steps. Bare foreign adatoms that are under 1e-20 a site name no solid, unless the face also holds islands of them, or bare carbon chains.", "crowding": "A fragment's binding weakens as in DFT's layers of it, or of one with the same two or more atoms other than H, and steeply beyond the densest, which a small cell can make too sharp for a large ligand. Any other, and NH3, is raised by the layer's spreading pressure times its van der Waals footprint, and if it's volatile by at most its binding. Any attraction in DFT's layers is left out, unless single atoms gather into islands. A gas with a calculated vapour pressure counts as volatile above 1e-4 Pa, a sharp switch that can itself start or stop the growth. Only this cycle's own layers lend their curves, so another cycle on this face may crowd the same fragment differently. A molecule that may lie on top of the layer takes almost no room, so one that evaporates slowly can pile up past a layer. A metal complex's saddle is raised as its reactants are, and any other by the mean of its two sides. There are no hydrogen bonds between unlike species, so NH3 and H2O are hindered too much. In 5678 of our rev-vdW-DF2 calculations of a fragment or a saddle in a layer of another, made after this rule was chosen, the mean rise was 0.52 eV, and 0.80 eV by this rule, whose mean error was 0.50 eV (77% of the rises' mean size). 40% of those layers were of O, CO, Cl or F, and 75% on pure metals. A full layer can jam, since a step's products need their whole size in it, which can give a false lack of growth. Growth can be very sensitive to those sizes: making one residue 7% smaller cut one cycle's a hundredfold, and giving fragments that differ only in H their own sizes, in place of one, moved some onsets by over 200 K, in several functionals alike. The model also assumes that H crowds only H, that bare metal atoms crowd only each other, that a co-reactant's own O, N, halogen, Si, B, Al or Zn species crowd only each other (but for O beside a halide or oxide precursor), and that all the rest crowd each other. In DFT's layers those groups do crowd each other. The assumption stands in for a real layer's defects and for reactions on top of it, so the groups' amounts can add up to more than a real face holds. One further run has a single group. Where a layer was calculated in two cells, and its lone fragment binds more strongly in the wider one than in the narrower, that gain is left out, as is any smaller repulsion."}, "checks_against_measurements": ["This model missed our pass mark against published processes (70% of each outcome right, and temperatures within 50 K, better than guessing their median and 75% in order). So did an earlier version, whose cases guided its changes. It ran at its own doses, on flat faces, and is fitted to no case, but wasn't built blind to any. Growth counted, self-limited or not, at any temperature that the paper tried, unless one foreign solid stayed favoured. The figures are rev-vdW-DF2's. Its new cases are too few for a pass. Of 6 processes that grew the metal, it grew it in 3, but all of those are just old cases with one more dose. In 6 that grew an oxide or a nitride, it grew no metal, but nothing else either. For 7 precursors, its temperatures of decomposition were a mean 219 K from the published ones (42% of the absolute temperature; +162 K with its sign), or 120 K (23%; +40 K) if their carbon can become graphite, against 85 K for guessing their median. Many of the published ones are only upper bounds, and one is disputed. On the old cases, which are no test of the changes, it grew the metal in 19 of the 24 that did (RPBE in 4, and rev-vdW-DF2 in 2 if every adsorbate crowds every other), and wrongly in 3 of the 11 that didn't. It was off by 78 K (16%; +58 K) in 18 lowest reported temperatures of growth, against 47 K for guessing, and by 267 K (50%; +255 K) in 8 of decomposition, or 126 K (24%; +37 K) with graphite, against 86 K. Temperatures outside 50 to 650 °C count as those ends, and without graphite 9 of the 15 precursors didn't decompose below 650 °C. Most of the processes that grew the metal burn the ligands of Ru, Rh or Ir, and none confirms the model's growth from a chloride, or of a silicide or an aluminide.", "The model also missed our pass mark on published processes for Co, Cu, Ni, Pt, W and four nitrides, with no silicide or aluminide among them. They were listed beforehand, but the model was then changed after runs on closely related cycles, and a few weren't calculated. In rev-vdW-DF2 it grew the metal in 13 of 15 that did (7 if every adsorbate crowds every other, and 4 in RPBE), though two of those were only a Cu precursor's own decomposition. The count stayed at 13 until more of nitrogen's steps were added, which made it 14, but that came after these results had been seen, so the gain is no test. It grew the metal in just 2 of 12 more that had been set aside as poorer tests. It grew a conducting nitride in 2 of 10 that did, and only from 450 °C. Of 28 that gave an oxide, another nitride or nothing, it wrongly grew the conductor in 11 (4 with that crowding), and nothing in 14. With O₂ or O₃ as the only co-reactant, all 12 processes of Co, Cu, Ni and W really gave oxides, but it gave the metal in 7. It was off by a mean 122 K (23% of the absolute temperature; +89 K with its sign) in 11 lowest reported temperatures of growth, most of all on the nitrides, against 79 K for guessing their median. In 11 temperatures of decomposition, many only bounds and none on Cu or Ni, it was off by 264 K (51%; +264 K), or 135 K (26%; +84 K) with graphite, against 66 K. Those figures count as 650 °C the 2 that didn't grow below that, and the 7 that didn't decompose (1 with graphite).", "Against the tabulated enthalpies of 26 whole reactions of 12 precursors (halides, carbonyls and RuO₄), for each molecule of precursor, the mean absolute error was 1.57 eV (47% of the mean size) in rev-vdW-DF2, 1.59 (47%) in r²SCAN+rVV10, 1.94 (57%) in optB88-vdW and 1.76 (52%) in RPBE. Every one was too far uphill in every method, so the methods' spread doesn't show this error. VASP repeated three of them in all but RPBE, and was a further 0.05 to 0.36 eV uphill (2% to 13% of the error). In rev-vdW-DF2, 93 differences between them of over 0.3 eV (5.1 on average) were 15% off, and 95% had the right sign. So rev-vdW-DF2 missed our pass mark (0.5 eV and 15%). For 3 that burn two precursors' ligands, the mean absolute error was 5.53 eV (8.9% of the mean size) in rev-vdW-DF2, 4.46 (7.1%) in r²SCAN+rVV10, 5.67 (9.1%) in optB88-vdW and 4.88 (7.8%) in RPBE. So rev-vdW-DF2 missed our pass mark (the same).", "Against 15 barriers of small molecules on Ru, Rh, Ir and NiAl, derived from measurements (three are those of functionals that match molecular beams, one of them RPBE), the mean absolute error was 0.41 eV (46% of the mean size) in rev-vdW-DF2, 0.50 (55%) in r²SCAN+rVV10, 0.35 (39%) in optB88-vdW and 0.16 (18%) in RPBE. On average rev-vdW-DF2 put the 7 from the gas 0.56 eV (77%) too low, the 5 splittings on the surface 0.29 eV (31%) too low and the 3 recombinations 0.28 eV (22%) too high. In rev-vdW-DF2, 29 differences between them of over 0.2 eV (0.87 on average) were 58% off, and 86% had the right sign. So rev-vdW-DF2 missed our pass mark (0.2 eV and 25%, with differences under 50% off and 85% right in sign). RPBE met it. Trends between faces are barely tested. No measured case had a halogen, a precursor or a large ligand, or was on Mo or a silicide.", "Against 9 binding energies of H, O and small molecules on Ru, Rh and Ir, derived from measurements, the mean absolute error was 0.33 eV (29% of the mean size) in rev-vdW-DF2, 0.49 (43%) in r²SCAN+rVV10, 0.33 (29%) in optB88-vdW and 0.29 (25%) in RPBE. In rev-vdW-DF2, all of them were too strong. RPBE's error is mostly that of NH₃ and two alkanes, which it binds too weakly or not at all. In rev-vdW-DF2, 7 differences between them of over 0.2 eV (0.61 on average) were 25% off, and 100% had the right sign. So rev-vdW-DF2 missed our pass mark (0.2 eV and 25%, with differences under 50% off and 85% right in sign). Trends between faces are barely tested. No measured case had a halogen, a precursor or a large ligand, or was on Mo or a compound."], "this_network": {"fragments": 149, "steps": {"with a saddle": 274, "with no saddle on their lowest proposed path": 1, "with an estimated top": 1}, "layers": 17}, "how_steps_are_given": "Each functional's list is the reaction energy and the barrier (electronic, in eV), and log10 of the rate constant per second at 200, 300 and 400 °C. All are for the bare face, and count from reactants that lie apart, so crowding changes them. A rate is the constant times each reactant's coverage, and a landing's is for one site at its dose's pressure. The bonds and the prefactor are rev-vdW-DF2's, and the prefactor goes with the electronic barrier at 300 °C. The lists of fastest steps rank only scissions, chosen transfers and desorption, and not additions or most other reverse steps, which may be faster.", "cycle": {"simulation": "rev-vdW-DF2's at 250 °C", "outcome": "unlimited growth, with solid C favoured", "its last cycle's balance for each Cu atom, to two figures, without traces but with side reactions, which an endless supply of gas can make huge": "0.5 [Cu(iPr-amd)]2(g) + 6.5 H2O2(g) → Cu(s) + 0.51 CH3CH(CH3)NC(CH3)NC(CH3)CH3(g) + 0.46 CH3C(CH3)O(g) + 0.2 CH3CN(g) + 1.2 CO2(g) + 0.77 HCHO(g) + 0.075 CO(g) + 0.72 NO(g) + 8.5 H2O(g)", "route": "One closed route along that cycle's net flows, for one unit of Cu. Others run beside it, so its net reaction needn't be the balance.", "net": {"reaction": "1/2 [Cu(iPr-amd)]2(g) + 1/2 H2O2(g) → Cu(s) + CH3CH(CH3)NC(CH3)NC(CH3)CH3(g) + H2O(g)", "electronic energy, and free energy at 200, 300 and 400 °C with each gas at 1 bar, in eV": {"rev-vdW-DF2": [-1.21, -2.21, -2.4, -2.59], "r²SCAN+rVV10": [-1.3, -2.29, -2.48, -2.67], "optB88-vdW": [-1.14, -2.14, -2.33, -2.52], "RPBE": [-1.53, -2.53, -2.72, -2.91]}, "agreement": "The functionals agree on the sign at 300 °C, where they differ by up to 0.39 eV, or 16% of its mean size.", "by_other_methods": {"about": "Enthalpy at 298 K, partly from measurement. The gases and the solid's free atoms are in each method, in Gaussians, with rev-vdW-DF2's vibrations. The atoms condense by their elements' measured enthalpies of sublimation (CRC Handbook, 2000), and a compound forms from its elements in rev-vdW-DF2. It has no spin–orbit coupling, whose lowering of a heavy atom would put deposition further downhill. No rate or simulation uses it. Against the tabulated enthalpies of 12 reductions of gaseous halides and oxides by H₂, the mean absolute error was 0.46 eV (20% of the mean size) in ωB97M-V, 0.55 (23%) in ωB97M(2) and 0.35 (15%) in CCSD(T). So ωB97M-V missed our pass mark (0.5 eV and 15%). On the 26 reactions by which the slabs' methods were checked, the mean absolute error was 0.72 eV (21% of the mean size) in ωB97M-V, 0.85 (25%) in ωB97M(2) and 0.32 (9.4%) in CCSD(T). On the 3 that burn ligands, the mean absolute error was 1.68 eV (2.7% of the mean size) in ωB97M-V, 1.68 (2.7%) in ωB97M(2) and 0.32 (2.1%) in CCSD(T) (on the 1 that gave a value). No scored case had Rh or Ir.", "enthalpy_at_25_°C_eV": {"ωB97M-V": -1.3, "ωB97M(2)": -0.94}}}, "doses": [{"dose": "[Cu(iPr-amd)]2", "sum": "1/2 [Cu(iPr-amd)]2(g) + 1/2 O* → Cu(s) + CH3CH(CH3)NC(CH3)NC(CH3)CH3(g) + 1/2 H2O(g)", "steps": [{"step": "[Cu(iPr-amd)]2(g) → 2 Cu(iPr-amd)*", "times": "1/2", "rev-vdW-DF2": [-1.48, 0.0, 3.6, 3.6, 3.5], "r²SCAN+rVV10": [-2.2, 0.0, 3.6, 3.6, 3.5], "optB88-vdW": [-1.76, 0.0, 3.6, 3.6, 3.5], "RPBE": [1.19, 1.19, -14.8, -12.5, -10.8]}, {"step": "Cu(iPr-amd)* + O* → CuO(iPr-amd)*", "rev-vdW-DF2": [-0.48, 0.26, 9.7, 10.1, 10.4], "r²SCAN+rVV10": [-0.55, 0.24, 9.9, 10.3, 10.6], "optB88-vdW": [-0.49, 0.27, 9.6, 10.0, 10.4], "RPBE": [-0.29, 0.54, 6.7, 7.7, 8.4], "bonds_at_the_saddle": "Cu–O 2.56 Å", "log10_prefactor": 12.4}, {"step": "CuO(iPr-amd)* → CuO* + iPr-amd*", "rev-vdW-DF2": [0.77, 0.88, 3.6, 5.2, 6.3], "r²SCAN+rVV10": [0.83, 0.87, 3.7, 5.3, 6.4], "optB88-vdW": [0.8, 0.9, 3.4, 5.0, 6.1], "RPBE": [0.79, 1.12, 1.0, 3.0, 4.5], "bonds_at_the_saddle": "Cu–N 3.08 Å", "log10_prefactor": 12.9}, {"step": "CuO* → Cu(s) + O*, as at a kink, with no saddle by assumption", "reaction_energy_eV": {"rev-vdW-DF2": -0.92, "r²SCAN+rVV10": -1.04, "optB88-vdW": -0.88, "RPBE": -0.84}}, {"step": "iPr-amd* + O* → CH3CH(CH3)NC(CH3)NC(CH3)CH3* + OH*", "rev-vdW-DF2": [0.08, 0.88, 4.9, 6.3, 7.3], "r²SCAN+rVV10": [-0.01, 1.01, 3.6, 5.2, 6.4], "optB88-vdW": [0.16, 0.92, 4.5, 6.0, 7.0], "RPBE": [0.41, 0.94, 4.4, 5.8, 6.9], "bonds_at_the_saddle": "C–H 1.42 Å, H–O 1.13 Å", "log10_prefactor": 14.1}, {"step": "CH3CH(CH3)NC(CH3)NC(CH3)CH3* → CH3CH(CH3)NC(CH3)NC(CH3)CH3(g)", "rev-vdW-DF2": [1.03, 1.03, 9.4, 11.2, 12.4], "r²SCAN+rVV10": [1.54, 1.54, 3.9, 6.7, 8.6], "optB88-vdW": [1.11, 1.11, 8.5, 10.5, 11.8], "RPBE": [-1.11, 0.0, 13.0, 13.1, 13.1], "log10_prefactor": 20.2}, {"step": "2 OH* → H2O* + O*", "times": "1/2", "rev-vdW-DF2": [0.55, 0.55, 8.4, 9.3, 9.9], "r²SCAN+rVV10": [0.78, 0.78, 5.9, 7.5, 8.5], "optB88-vdW": [0.56, 0.56, 8.3, 9.3, 9.8], "RPBE": [0.26, 0.34, 10.2, 10.7, 11.0], "bonds_at_the_saddle": "O–H 1.38 Å, H–O 1.11 Å", "log10_prefactor": 14.2}, {"step": "H2O* → H2O(g)", "times": "1/2", "rev-vdW-DF2": [0.31, 0.31, 11.7, 12.1, 12.3], "r²SCAN+rVV10": [0.44, 0.44, 10.2, 10.8, 11.3], "optB88-vdW": [0.32, 0.32, 11.5, 11.9, 12.2], "RPBE": [-0.04, 0.0, 13.0, 13.1, 13.1], "log10_prefactor": 14.8}]}, {"dose": "H2O2", "sum": "1/2 H2O2(g) → 1/2 H2O(g) + 1/2 O*", "steps": [{"step": "H2O2(g) → H2O2*", "times": "1/2", "rev-vdW-DF2": [-0.38, 0.0, 5.1, 5.1, 5.1], "r²SCAN+rVV10": [-0.54, 0.0, 5.1, 5.1, 5.1], "optB88-vdW": [-0.42, 0.0, 5.1, 5.1, 5.1], "RPBE": [0.07, 0.07, 1.9, 2.2, 2.5]}, {"step": "H2O2* → 2 OH*", "times": "1/2", "rev-vdW-DF2": [-3.24, 0.08, 11.9, 12.0, 12.1], "r²SCAN+rVV10": [-3.82, 0.05, 12.1, 12.2, 12.3], "optB88-vdW": [-3.26, 0.07, 11.9, 12.0, 12.1], "RPBE": [-2.69, 0.2, 10.6, 10.9, 11.2], "bonds_at_the_saddle": "O–O 1.53 Å", "log10_prefactor": 12.7}, {"step": "2 OH* → H2O* + O*", "times": "1/2", "values": "as above"}, {"step": "H2O* → H2O(g)", "times": "1/2", "values": "as above"}]}]}, "competing_reactions": {"fastest_steps_of_each_reactant_and_ligand": {"Cu(iPr-amd)*": [{"step": "Cu(iPr-amd)* → Cu* + iPr-amd*", "rev-vdW-DF2": [0.18, 0.39, 8.2, 8.9, 9.4], "r²SCAN+rVV10": [0.2, 0.37, 8.4, 9.0, 9.5], "optB88-vdW": [0.2, 0.4, 8.0, 8.8, 9.3], "RPBE": [0.36, 0.73, 4.5, 5.8, 6.8], "bonds_at_the_saddle": "Cu–N 3.59 Å", "log10_prefactor": 12.3}, {"step": "Cu(iPr-amd)* + O* → Cu(CH3CH(CH3)NC(CH3)NC(CH3)CH3)* + OH*", "rev-vdW-DF2": [-0.63, 0.7, 7.6, 8.7, 9.5], "r²SCAN+rVV10": [-0.54, 0.88, 5.7, 7.1, 8.1], "optB88-vdW": [-0.59, 0.74, 7.2, 8.3, 9.1], "RPBE": [-1.11, 0.41, 10.7, 11.2, 11.6], "bonds_at_the_saddle": "C–H 1.28 Å, H–O 1.32 Å", "log10_prefactor": 14.8}, {"step": "Cu(iPr-amd)* → Cu(CH3CH(CH3)NC(CH3)NC(CH3)CH3)* + H*", "rev-vdW-DF2": [-0.06, 0.79, 6.9, 8.1, 8.9], "r²SCAN+rVV10": [-0.04, 0.82, 6.5, 7.8, 8.6], "optB88-vdW": [-0.01, 0.83, 6.4, 7.6, 8.5], "RPBE": [-0.53, 0.73, 7.5, 8.6, 9.3], "bonds_at_the_saddle": "C–H 1.62 Å", "log10_prefactor": 15.0}, {"step": "Cu(iPr-amd)* → Cu(iPr-amd)(g)", "rev-vdW-DF2": [2.94, 2.94, -11.4, -6.1, -2.4], "r²SCAN+rVV10": [3.56, 3.56, -18.1, -11.6, -7.1], "optB88-vdW": [3.12, 3.12, -13.3, -7.7, -3.8], "RPBE": [1.17, 1.17, 7.4, 9.4, 10.8], "log10_prefactor": 19.7}], "H2O2*": [{"step": "H2O2* → 2 OH*", "values": "as above"}, {"step": "H2O2* → H2O2(g)", "rev-vdW-DF2": [0.38, 0.38, 11.4, 12.0, 12.3], "r²SCAN+rVV10": [0.54, 0.54, 9.8, 10.6, 11.2], "optB88-vdW": [0.42, 0.42, 11.1, 11.7, 12.1], "RPBE": [-0.07, 0.0, 13.0, 13.1, 13.1], "log10_prefactor": 15.3}, {"step": "iPr-amd* + H2O2* → HiPr-amd* + OOH*", "rev-vdW-DF2": [-0.29, 0.1, 10.8, 10.8, 10.8], "r²SCAN+rVV10": [-0.33, 0.05, 11.4, 11.3, 11.2], "optB88-vdW": [-0.33, 0.08, 11.1, 11.0, 11.0], "RPBE": [-0.31, 0.56, 6.0, 6.8, 7.4], "bonds_at_the_saddle": "O–H 1.24 Å, N–H 1.29 Å", "log10_prefactor": 11.7}], "iPr-amd*": [{"step": "iPr-amd* + H2O2* → HiPr-amd* + OOH*", "values": "as above"}, {"step": "iPr-amd* + O* → CH3CH(CH3)NC(CH3)NC(CH3)CH3* + OH*", "values": "as above"}, {"step": "iPr-amd* → CH3CH(CH3)NC(CH3)NC(CH3)CH3* + H*", "rev-vdW-DF2": [0.65, 1.07, 3.3, 5.0, 6.3], "r²SCAN+rVV10": [0.49, 1.08, 3.2, 5.0, 6.2], "optB88-vdW": [0.74, 1.12, 2.8, 4.6, 5.9], "RPBE": [0.98, 1.2, 2.0, 3.9, 5.3], "bonds_at_the_saddle": "C–H 1.86 Å", "log10_prefactor": 14.5}]}, "the_precursor_alone": {"about": "One dose and purge of the precursor on the clean face at 400 °C, in rev-vdW-DF2's simulation.", "gases_given_off_less_taken_up_per_nm2": {"CH3CH(CH3)NC(CH3)NC(CH3)CH3(g)": 18000, "[Cu(iPr-amd)]2(g)": -10000, "H2(g)": 7600, "HiPr-amd(g)": 2800, "CH3CN(g)": 0.072, "CH3CCH(g)": 0.026, "CH4(g)": 0.018}, "left_on_each_nm2": {}, "one_of_its_routes": "[Cu(iPr-amd)]2(g) → 2 Cu(s) + 2 CH3CH(CH3)NC(CH3)NC(CH3)CH3(g) + H2(g)", "steps": [{"step": "[Cu(iPr-amd)]2(g) → 2 Cu(iPr-amd)*", "values": "as above"}, {"step": "Cu(iPr-amd)* → Cu* + iPr-amd*", "times": "2", "values": "as above"}, {"step": "iPr-amd* → CH3CH(CH3)NC(CH3)NC(CH3)CH3* + H*", "times": "2", "values": "as above"}, {"step": "CH3CH(CH3)NC(CH3)NC(CH3)CH3* → CH3CH(CH3)NC(CH3)NC(CH3)CH3(g)", "times": "2", "values": "as above"}, {"step": "2 H* → H2*", "rev-vdW-DF2": [0.37, 0.91, 4.5, 6.2, 7.4], "r²SCAN+rVV10": [0.67, 1.01, 3.6, 5.4, 6.7], "optB88-vdW": [0.27, 0.94, 4.3, 6.0, 7.2], "RPBE": [0.19, 0.94, 4.3, 6.0, 7.2], "bonds_at_the_saddle": "H–H 1.00 Å", "log10_prefactor": 14.2}, {"step": "H2* → H2(g)", "rev-vdW-DF2": [0.04, 0.04, 11.2, 11.1, 11.0], "r²SCAN+rVV10": [0.05, 0.05, 11.1, 11.1, 11.0], "optB88-vdW": [0.05, 0.05, 11.1, 11.0, 11.0], "RPBE": [-0.02, 0.0, 11.9, 11.6, 11.5], "log10_prefactor": 11.4}, {"step": "Cu* → Cu(s)", "times": "2", "reaction_energy_eV": {"rev-vdW-DF2": -0.81, "r²SCAN+rVV10": -0.97, "optB88-vdW": -0.76, "RPBE": -0.7}}]}, "by_thermodynamics": {"about": "Each reactant's most favourable overall reaction by itself or with the film, whatever its rate, among the calculated solids and this network's gases, by rev-vdW-DF2's free energy at 300 °C.", "[Cu(iPr-amd)]2": {"reaction": "[Cu(iPr-amd)]2(g) → 2 Cu(s) + 15/2 C(s) + 2 N2(g) + 17/2 CH4(g)", "electronic energy, and free energy at 200, 300 and 400 °C with each gas at 1 bar, in eV": {"rev-vdW-DF2": [-4.0, -11.11, -12.42, -13.7], "r²SCAN+rVV10": [-4.18, -11.29, -12.59, -13.87], "optB88-vdW": [-4.13, -11.24, -12.54, -13.82], "RPBE": [-5.37, -12.48, -13.78, -15.06]}, "agreement": "The functionals agree on the sign at 300 °C, where they differ by up to 1.36 eV, or 11% of its mean size."}, "H2O2": {"reaction": "2 Cu(s) + H2O2(g) → Cu2O(s) + H2O(g)", "electronic energy, and free energy at 200, 300 and 400 °C with each gas at 1 bar, in eV": {"rev-vdW-DF2": [-2.42, -2.42, -2.41, -2.4], "r²SCAN+rVV10": [-2.62, -2.61, -2.61, -2.6], "optB88-vdW": [-2.62, -2.61, -2.6, -2.6], "RPBE": [-2.12, -2.12, -2.11, -2.1]}, "agreement": "The functionals agree on the sign at 300 °C, where they differ by up to 0.50 eV, or 21% of its mean size."}}, "decomposition_in_the_gas": {"method": "Single points in Gaussian bases in our DFT code, on PBE0-D3(BJ) structures, for the single steps that a search with the learned potential OrbMol-v2 found likeliest. Saddles have transition-state theory's rates, and bonds that break without one a ceiling, from rejoining at every collision. The rates are for 10 Pa of the vapour in 100 Pa of N2, and are forward ones alone, so less is lost where the products rejoin. Surfaces, chains and routes of several steps aren't counted, and can be far faster. Against 5 measured rates of silanes' and aluminium alkyls' eliminations at high pressure, the rates were off by a mean factor of 18.1 in ωB97M-V, 19.8 in PBE0-D3(BJ) and 86.0 in r²SCAN-D4. As free-energy barriers, in ωB97M-V, 8 differences between them of over 0.2 eV (0.68 on average) were 29% off, and 100% had the right sign. So ωB97M-V missed our pass mark (tenfold, with differences under 50% off and 85% right in sign). No transition metal's rate was checked, nor the slowing at low pressure. These rates aren't in the simulation.", "[Cu(iPr-amd)]2": {"fastest_at_400_°C": "Cu(iPr-amd) → CuH + CH3CH(CH3)NC(CH3)NC(CH3)CH3", "doubts": ["These are the rates of the route through single Cu(iPr-amd) alone, and neither the vapour's rate nor a ceiling on it: at 300 °C it's mostly oligomers, which may decompose far faster by themselves."], "log10 of the calculated channels' forward rate per second at 200, 300 and 400 °C": {"ωB97M-V": [-9.6, -4.2, -0.9], "PBE0-D3(BJ)": [-11.1, -5.0, -1.5], "r²SCAN-D4": [-12.3, -6.6, -3.1], "ωB97M(2)": [-13.4, -6.9, -2.8]}, "notes_on_the_results": {"doubts": ["The splitting of Cu2(iPr-amd)2 isn't counted as decomposition. In ωB97M-V, under 0.1% of the formula units in 10 Pa are single Cu(iPr-amd) at 100 °C, and under 0.1% at 400 °C. The total lacks their reactions with each other, and the oligomers' own channels."]}}, "H2O2": {"fastest_at_400_°C": "H2O2 → 2 OH", "doubts": ["The total lacks H2O2 → H2 + O2, which has no rate but may be faster."], "log10 of a ceiling on the calculated channels' forward rate per second at 200, 300 and 400 °C": {"ωB97M-V": [-11.9, -8.1, -5.5], "PBE0-D3(BJ)": [-11.1, -7.5], "r²SCAN-D4": [-10.5, -7.0, -4.5], "ωB97M(2)": [-12.1, -8.3, -5.6], "CCSD(T)": [-11.5, -7.8, -5.2]}}}}, "simulated_growth": {"about": "Simulated every 25 °C. Growth is the metal's atoms a nm² in the last cycle, and counts from 0.15. It's unlimited, as in chemical vapour deposition, if it's over 30 or if a dose of the precursor by itself still deposits over a quarter as much after 200 to 1,900 s of it, on the shared steps, which lack any traps or routes that this cycle's add. That deposit may then still be changing, by tenfold or more. What one reactant deposits otherwise is named at about that share, and etching is a net loss of the metal. Such rates assume an endless supply of gas. Self-limited growth needn't be saturated, since the cycle may clear the residues that stop a reactant by itself. A window is where growth is self-limited, the metal's share of the deposit is within 9 at.% of the film's, the precursor doesn't go on depositing with its residues, and no foreign solid is named. One is named only if it's favoured at the end of every dose (in unlimited growth, of the precursor's), among the elements and the incomplete set of compounds, nearly all binary, that were calculated. The face also has to hold over one atom a nm² of each of its foreign elements, even if only in whole ligands, so a solid may be favoured within a window too. Of several, the one that gains most for each of its atoms is named, though another may be more stable. Where the cycles swing, and no solid passes that test in all of them, one that passes it in over half of them is named. All four functionals put every checked deposition from a halide, a carbonyl or RuO4 too far uphill, by about half of its enthalpy's mean size, so a lack of growth, or etching, may be false even where they agree.", "doubt": "As the precursor lands, a ligand already lets go of much of its hold on the metal, so its binding includes that, and its first barriers aren't those of the whole molecule. Whether a search finds such a form is partly chance, and can make similar precursors' binding differ by over 2 eV. The precursor's carbon has no sink in the model's main runs, so any that stays shuts the face, and limits the growth by assumption. A lack of deposition by the precursor alone, or a window's upper end, is therefore no sign that it's stable. In the other limit, if its carbon can also become graphite with no barrier, which may be too easy, the precursor alone first goes on depositing at 50 °C in rev-vdW-DF2. Only bare C atoms and chains become graphite, so any other fragments can jam the face, and delay that by over 100 K. At 250 °C in optB88-vdW the cycles don't settle, but swing, and their mean is given. Such swings need the model's uniform layer, and may not be real. Near or below the simulated amounts of N* and O*, DFT's layers rebuild the face or react, so their saturation is unsure, and a real face may go on reacting.", "rev-vdW-DF2": {"outcomes": {"50 to 125 °C": "no growth of Cu, with solid C favoured", "150 to 175 °C": "no growth of Cu, with solid CuO favoured", "200 to 225 °C": "no growth of Cu, with solid C favoured", "250 to 650 °C": "unlimited growth, with solid C favoured"}, "°C": [100, 150, 200, 250, 300, 350, 400], "Cu in a cycle": [0, 0, 0, 0.3, 2800, 7900, 15000], "Cu from the precursor alone, with no sink for its carbon": [5.0, 32, 250, 1200, 4300, 12000, 21000], "Cu from the precursor alone, if its residues can form solids, and its carbon graphite, with no barrier": [5.0, 32, 250, 1200, 4300, 12000, 21000], "C left in broken ligands by its first dose": [4.0, 13, 1.1, 0.5, 0.12, 0.018, 0.015], "at_225_°C_where_the_cycles_give_no_growth": {"left_on_each_nm2": {"O*": 8.9, "CuO(iPr-amd)*": 1.5, "N*": 0.22}, "most_limiting_step": "The face is still slowly filling with C, of which the doses remove less than they bring."}}, "r²SCAN+rVV10": {"outcomes": {"50 to 100 °C": "no growth of Cu, with solid C favoured", "125 to 225 °C": "no growth of Cu, with solid CuO favoured", "250 °C": "no growth of Cu, with solid C favoured", "275 °C": "no growth of Cu, with solid CuO favoured", "300 to 650 °C": "unlimited growth, with solid C favoured"}, "°C": [100, 150, 200, 250, 300, 350, 400], "Cu in a cycle": [0, 0, 0, 0, 42000, 200000, 200000], "Cu from the precursor alone, with no sink for its carbon": [5.7, 550, 5900, 31000, 110000, 210000, 200000], "Cu from the precursor alone, if its residues can form solids, and its carbon graphite, with no barrier": [5.7, 550, 5900, 31000, 110000, 210000, 200000], "C left in broken ligands by its first dose": [11, 10, 10, 10, 4.0, 2.3, 2.2], "at_275_°C_where_the_cycles_give_no_growth": {"left_on_each_nm2": {"O*": 8.9, "N*": 4.4}, "most_limiting_step": "N* + O* → NO*, in the dose and purge of H2O2. Its barrier on the bare face is 1.94 eV. Made ten times faster both ways, it raises the growth a few cycles later from 0.047 to 0.086, the most of 57 tried that pile up no residue. Over the last 20 of 200 more cycles the mean growth is 0.086 with that haste, and 0.047 without."}}, "optB88-vdW": {"outcomes": {"50 to 150 °C": "no growth of Cu, with solid C favoured", "175 to 200 °C": "no growth of Cu, with solid CuO favoured", "225 °C": "no growth of Cu, with solid C favoured", "250 °C": "unlimited growth, with solid C favoured", "275 °C": "unlimited growth, with solid Cu3N (which is unstable to its elements at 300 °C, and so stands for an impure film) favoured", "300 °C": "unlimited growth", "325 to 650 °C": "unlimited growth, with solid C favoured"}, "°C": [100, 150, 200, 250, 300, 350, 400], "Cu in a cycle": [0, 0, 0, 0.21, 4900, 14000, 35000], "Cu from the precursor alone, with no sink for its carbon": [11, 61, 430, 2200, 8400, 24000, 55000], "Cu from the precursor alone, if its residues can form solids, and its carbon graphite, with no barrier": [11, 61, 430, 2200, 8400, 24000, 55000], "where_the_layer_swings_from_cycle_to_cycle_so_that_the_last_ones'_mean_is_given": "250 °C", "C left in broken ligands by its first dose": [2.7, 9.6, 1.2, 0.52, 0.43, 0.065, 0.022], "at_225_°C_where_the_cycles_give_no_growth": {"left_on_each_nm2": {"O*": 8.9, "N*": 1.7, "CuO(iPr-amd)*": 1.1}, "most_limiting_step": "The face is still slowly filling with C, of which the doses remove less than they bring."}}, "RPBE": {"outcomes": {"50 to 100 °C": "no growth of Cu", "125 to 275 °C": "no growth of Cu, with solid Cu2O favoured", "300 to 600 °C": "no growth of Cu, with solid C favoured", "625 °C": "self-limited growth, with solid C favoured", "650 °C": "unlimited growth, with solid C favoured"}, "°C": [100, 150, 200, 250, 300, 350, 400], "Cu in a cycle": [0, 0, 0, 0, 0, 0, 0], "Cu from the precursor alone, with no sink for its carbon": [0, 0, 0, 0, 0, 0, 0], "Cu from the precursor alone, if its residues can form solids, and its carbon graphite, with no barrier": [0, 0, 0, 0, 0, 0, 0], "C left in broken ligands by its first dose": [0, 0, 0, 0, 0.013, 0.092, 0.44], "at_400_°C_where_the_cycles_give_no_growth": {"left_on_each_nm2": {"O*": 6.7, "Cu(CH3CH(CH3)NC(CH3)NC(CH3)CH3)*": 1.6}, "most_limiting_step": "The face is still slowly filling with C and N, of which the doses remove less than they bring."}}, "rev-vdW-DF2, if every adsorbate crowds every other": {"50 to 375 °C": "no growth of Cu, with solid CuO favoured", "400 to 475 °C": "no growth of Cu, with solid Cu2O favoured", "500 to 650 °C": "unlimited growth, with solid C favoured"}}, "one_simulated_cycle": {"about": "Cycle 100 of rev-vdW-DF2's simulation at 250 °C, on each nm². Only the largest amounts are given.", "doses": [{"dose": "[Cu(iPr-amd)]2", "gases_given_off_less_taken_up": {"H2O(g)": 0.6, "CO2(g)": 0.38, "HCHO(g)": 0.23, "CH3CH(CH3)NC(CH3)NC(CH3)CH3(g)": 0.15, "[Cu(iPr-amd)]2(g)": -0.15, "CH3C(CH3)O(g)": 0.14, "CH3CN(g)": 0.061}, "left_after_its_purge": {"O*": 6.7, "N*": 4.8}}, {"dose": "H2O2", "gases_given_off_less_taken_up": {"H2O(g)": 2.0, "H2O2(g)": -2.0, "NO(g)": 0.19}, "left_after_its_purge": {"O*": 8.4, "N*": 4.6}}]}, "simulated_window_up_to_400_°C": {"rev-vdW-DF2": "none", "r²SCAN+rVV10": "none", "optB88-vdW": "none", "RPBE": "none", "agreement": "No functional has one.", "rev-vdW-DF2, if every adsorbate crowds every other": "none"}}